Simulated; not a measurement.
{"formula": "Sc3Ru3Ge2P", "space_group": "P-62m", "property": "electric field gradients and quadrupole couplings", "method": {"name": "r²SCAN", "program": "dft", "known_error": "In our tests on 74 crystals, 83 quadrupole couplings of various elements lay typically 10% from the measured ones, and within 25% four times in five, though small ones can be far off."}, "notes": ["The gradients are for atoms at rest. Vzz is the tensor's principal value of largest size. A coupling is the size of eQVzz/h, for the isotope's tabulated quadrupole moment Q (Stone, IAEA, INDC(NDS)-0833, 2021)."], "caution": "Some of these results are doubtful; see the notes after them.", "values": {"sites": {"Sc": {"Vzz_1e21_V_per_m2": 0.48, "asymmetry": 0.87, "Vzz_axis": "at right angles to c", "isotope": "45Sc", "quadrupole_coupling_size_MHz": 2.58, "highest_NQR_line_MHz": 0.507}, "Ru": {"Vzz_1e21_V_per_m2": 7.16, "asymmetry": 0.46, "isotope": "101Ru", "quadrupole_coupling_size_MHz": 79.7, "highest_NQR_line_MHz": 23.0}, "Ge": {"Vzz_1e21_V_per_m2": 2.64, "asymmetry": 0.0, "isotope": "73Ge", "quadrupole_coupling_size_MHz": 12.5, "highest_NQR_line_MHz": 2.09}, "P": {"Vzz_1e21_V_per_m2": -0.74, "asymmetry": 0.0}}}, "structure": {"cell": {"a": 6.858, "c": 3.465}, "sites": [["Sc", "3f", 0.3975, 0, 0], ["Ru", "3g", 0.7614, 0, 0.5], ["Ge", "2d", "1/3", "2/3", 0.5], ["P", "1a", 0, 0, 0]], "relaxed_in": "r²SCAN", "starting_structure": "a calculated one from the Open Quantum Materials Database"}, "ground_state": {"method": "r²SCAN", "program": "dft", "energy_above_hull_meV_per_atom": 13, "magnetic_order": "none"}, "notes_on_the_results": {"notes": ["At Ru, Ge and P, a coarser mesh of k-points may change the gradient by up to a quarter, or by 0.04 × 10²¹ V/m² where it is small.", "Where the asymmetry is near 1, Vzz's sign and axis say little."]}, "run_times": {"this_property": ["r²SCAN single point with electric field gradients (9 atoms, 3,456 k-points): 20 s on 16 vCPUs (AMD EPYC).", "r²SCAN single point with electric field gradients (9 atoms, 1,800 k-points): 33 s on 4 vCPUs (AMD EPYC).", "Together these used 7.5 vCPU-minutes."]}}